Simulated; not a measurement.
{"formula": "KPdPSe4", "space_group": "I4/mcm", "property": "refractive index and optical absorption", "method": {"name": "r²SCAN+rVV10 by independent particles, moved to HSE06's gap, without excitons, local fields, phonons or spin–orbit coupling", "program": "dft", "known_error": "In our tests on 54 crystals with direct gaps over 1.2 eV, it missed the refractive index measured below the gap by 3% on average, while Abbe numbers were about a quarter too high, and absorption near the edge was often only half the measured."}, "notes": ["The onsets share the error of HSE06's gap. In our tests on nine compounds of Pd, Pt or Ir without moments, none an oxide, fluoride or chloride, HSE06 missed the measured gap by 0.3 eV on average, either way.", "Coordinates of k are in the reciprocal axes of the conventional cell.", "The remaining notes are on the crystal's structure and ground state.", "The gap in r²SCAN+rVV10 is typically 20 to 30% too narrow, by our tests."], "values": {"refractive_index_at_long_wavelengths": 2.35, "electronic_permittivity": 5.53, "refractive_index_at_589_nm": 2.57, "refractive_index_at_589_nm_by_polarisation": {"across c": 2.3, "along c": 3.05}, "birefringence_at_long_wavelengths": 0.539, "birefringence_at_589_nm": 0.758, "abbe_number": null, "onset_of_direct_absorption_at_1_per_μm_eV": 2.79, "onset_above_band_gap_eV": 0.78, "onset_of_direct_absorption_at_10_per_μm_eV": 2.93, "direct_absorption_at_589_nm_per_μm": 0, "efficiency_of_an_ideal_solar_cell_0.5_μm_thick_by_direct_absorption_percent": 6.1}, "structure": {"cell": {"a": 7.98, "c": 13.024}, "sites": [["K", "4a", 0, 0, 0.25], ["Pd", "4d", 0, 0.5, 0], ["P", "4b", 0, 0.5, 0.25], ["Se", "16l", 0.1477, 0.6477, 0.1376]], "relaxed_in": "r²SCAN+rVV10", "starting_structure": "a calculated one from the Open Quantum Materials Database"}, "ground_state": {"method": "r²SCAN+rVV10", "program": "dft", "energy_above_hull_meV_per_atom": 14, "magnetic_order": "none"}, "notes_on_the_results": {"notes": ["Every transition is moved up by 0.84 eV, which makes the least direct gap 2.33 eV, as in HSE06. The band gap in HSE06 is 2.01 eV, and without phonons nothing is absorbed between the two.", "The transition across r²SCAN+rVV10's least direct gap, at the zone-boundary point k = (0.5, 0.5, 0), is forbidden or nearly so: its Kane energy 2|p|²/m is under 0.01 eV. The first transition at that point whose mean Kane energy is 1 eV or more lies 0.56 eV higher.", "Direct absorption that is under 1 per μm, but can still matter in a thick piece, begins at the least direct gap of 2.33 eV.", "The polarisations' onsets lie close together: their spread, from where one reaches 1 per μm to where all do, is 0.04 eV.", "Up to 9 eV, the mean ε₂, smoothed by 0.1 eV, has 6 peaks, of which the lowest in energy and the most prominent are 5.6 at 3.9 eV, 6.4 at 4.4 eV, 4.6 at 5.4 eV and 6.1 at 8.2 eV.", "The mean index rises by 0.2636 from 656 to 486 nm, for an Abbe number of 6.0, which doesn't count, since the crystal absorbs at or near those wavelengths.", "Sunlight (AM1.5G) offers 14.4 mA/cm² above the band gap of 2.01 eV, of which a film 500 nm thick on a mirror, with no reflection at its front, absorbs 4.0 by direct transitions. With only the radiative loss of a perfect absorber with that gap, a film's efficiency would be 6.1%. With so indirect a gap a real film also absorbs with a phonon's help, as silicon does, and could be far more efficient."]}, "run_times": {"this_property": ["HSE06 single point with band energies (14 atoms, 32 k-points, bands at 3 k-points): 27 s on 16 vCPUs (Intel Xeon).", "r²SCAN+rVV10 single point with independent-particle optics (14 atoms, 75 k-points, 179 bands, k·p interpolation between the k-points): 1.8 min on 4 vCPUs (Intel Xeon).", "r²SCAN+rVV10 single point with independent-particle optics (14 atoms, 75 k-points, 1 k-point for the optics, 33 empty bands): 46 s on 4 vCPUs (Intel Xeon).", "Together these used 17 vCPU-minutes."]}}